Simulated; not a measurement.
{"step": "CH3N(CH2)CH3* → CH3N(CH)CH3* + H*", "face": "Rh(111)", "about": "Part of a network of reactions for the thermal atomic layer deposition of Rh on itself. The slab was cut from the crystal at rev-vdW-DF2's lattice (a = 3.811 Å), and is 6.6 Å thick, with its lowest 50% of atoms held. In rev-vdW-DF2's tests of this slab with Cl, CO and an adatom, a finer k-mesh than the energies' moved an energy of adsorption by up to 0.01 eV (0.6%), a wider cell (where the site was the same) by 0.04 eV (2.1%), and more held layers by 0.06 eV (3.0%), where the percentages are of those energies' mean size. The clean slab has no moment in rev-vdW-DF2, but r²SCAN+rVV10 has a magnetic state that is 3 meV an atom lower, which isn't used.", "method": "Plane-wave PAW DFT in our DFT code. rev-vdW-DF2 made the structures and vibrations, from starts that learned potentials proposed, and r²SCAN+rVV10, optB88-vdW and RPBE are single points on those structures. optB88-vdW is close kin to rev-vdW-DF2, so their agreement shows little, and RPBE has no dispersion, so it binds large fragments too weakly. A star marks what is adsorbed. Each fragment is alone in its cell on a clean face, where a film that grows is crowded and rough. Energies are electronic, with no zero-point energy unless they say so. The slab is Rh64, with its lowest 32 atoms held, in a cell of 1.01 nm² by 25 Å, with a dipole correction. Its k-mesh is 2×2 shifted for structures and 3×3 shifted for energies, which are extrapolated from a Gaussian smearing of 0.2 eV. Each energy had a search for lower electronic states. rev-vdW-DF2's also tested for a magnet, and the other methods have spin only where it found one. Wavenumbers are with the slab held still, so by the reduced mass the stretch of a bond to one of its atoms is too low, by up to about half where that atom is much the lighter. Reactants and products are each at their lowest found, and apart, from runs that aren't among those timed here. Atoms count as bonded within 1.22 times the sum of their covalent radii plus 0.1 Å, and hollows of different stacking aren't told apart.", "search": "The learned potential PET-MAD began 18 scans and 40 guesses with the bonds half made, and refined the lowest, which it also tried at 24 other places. Another learned potential climbed from 32 copies of the lowest tops. DFT tried 1 of the lowest paths, and a lower one may exist. Moves between sites and conformers are taken to be faster than the step. One calculator jumped between all these structures, which is the likely cause of any warning on its trajectory's energy.", "known_errors": ["Against 15 barriers of small molecules on Ru, Rh, Ir and NiAl, derived from measurements (three are those of functionals that match molecular beams, one of them RPBE), the mean absolute error was 0.41 eV (46% of the mean size) in rev-vdW-DF2, 0.50 (55%) in r²SCAN+rVV10, 0.35 (39%) in optB88-vdW and 0.16 (18%) in RPBE. On average rev-vdW-DF2 put the 7 from the gas 0.56 eV (77%) too low, the 5 splittings on the surface 0.29 eV (31%) too low and the 3 recombinations 0.28 eV (22%) too high. In rev-vdW-DF2, 29 differences between them of over 0.2 eV (0.87 on average) were 58% off, and 86% had the right sign. So rev-vdW-DF2 missed our pass mark (0.2 eV and 25%, with differences under 50% off and 85% right in sign). RPBE met it. Trends between faces are barely tested. No measured case had a halogen, a precursor or a large ligand, or was on Mo or a silicide.", "A random 162 steps were searched again on PET-MAD alone, about three times as hard and from another seed. In rev-vdW-DF2 its top was over 0.1 eV lower (about 14% of a typical barrier) in 24, and that much higher in 11. Only 10 of the lower ones were converged saddles that lead to the products, and those were at most 0.5 eV lower.", "As a test of the program alone, VASP made r²SCAN+rVV10 single points on the same structures for 1099 steps of smaller fragments without spin. Its barriers differed from our DFT code's by a mean 0.004 eV (0.6% of their mean size), and by at most 0.03."], "outcome": "The top is a saddle that was converged on DFT's forces, with a negative curvature along its mode. DFT relaxations from its two sides gave the structures before and after it. Those could stop at 0.05 eV/Å, so either may be a shelf and no true minimum.", "top_above_the_reactants_eV": {"rev-vdW-DF2": 0.4, "r²SCAN+rVV10": 0.36, "optB88-vdW": 0.52, "RPBE": 0.52, "range": "0.16 eV, 36% of their mean size (0.16 eV without RPBE)"}, "reaction_energy_eV": {"rev-vdW-DF2": -0.2, "r²SCAN+rVV10": -0.27, "optB88-vdW": -0.08, "RPBE": -0.09, "range": "0.19 eV, 119% of their mean size (0.19 eV without RPBE)", "signs": "agree"}, "rates": {"about": "By transition-state theory, at kT/h over the highest in free energy of the top and the two sides, with no tunnelling, diffusion or count of equivalent paths. Where two fragments meet, a constant is per site, and is to be multiplied by both coverages. The adsorbate's atoms vibrate harmonically on a rigid slab, with imaginary modes and those under 50 cm⁻¹ raised to that, which understates the entropy of what is loosely bound.", "°C": [200, 300, 400], "forward": {"rev-vdW-DF2_zero_point_change_to_the_top_eV": -0.16, "rev-vdW-DF2_prefactor_over_the_top_at_300_°C_per_s": "3.3e+12", "log10_rate_constant_per_s": {"rev-vdW-DF2": [9.8, 10.4, 10.7], "r²SCAN+rVV10": [10.3, 10.7, 11.0], "optB88-vdW": [8.6, 9.3, 9.9], "RPBE": [8.6, 9.3, 9.8], "range": [1.7, 1.4, 1.2], "range_without_RPBE": [1.7, 1.4, 1.1]}}, "backward": {"rev-vdW-DF2_zero_point_change_to_the_top_eV": 0.01, "rev-vdW-DF2_prefactor_over_the_top_at_300_°C_per_s": "8.5e+12", "log10_rate_constant_per_s": {"rev-vdW-DF2": [6.3, 7.5, 8.4], "r²SCAN+rVV10": [6.1, 7.3, 8.2], "optB88-vdW": [6.3, 7.5, 8.3], "RPBE": [6.2, 7.4, 8.3], "range": [0.2, 0.2, 0.2], "range_without_RPBE": [0.2, 0.2, 0.2]}}}, "in_rev-vdW-DF2": {"apart": {"CH3N(CH2)CH3*": "C to 1 Rh; N to 1 Rh", "CH3N(CH)CH3*": "C to 2 Rh; N to 1 Rh", "H*": "H to 3 Rh"}, "along_the_path": {"before": {"eV_against_the_top_on_the_structures_mesh": -0.4, "parting_C1–H2_Å": 1.1, "bonded": "C to 1 Rh; N to 1 Rh"}, "top": {"eV_against_the_top_on_the_structures_mesh": 0.0, "parting_C1–H2_Å": 1.56, "bonded": "C to 2 Rh; H to 1 Rh; N to 1 Rh"}, "after": {"eV_against_the_top_on_the_structures_mesh": -0.64, "parting_C1–H2_Å": 3.02, "bonded": "C to 2 Rh; H to 3 Rh; N to 1 Rh"}}, "at_the_top": {"bonds_to_the_slab_Å": {"C1–Rh(s)": [2.07, 2.09], "H2–Rh(s)": [1.62], "N4–Rh(s)": [2.14]}, "own_bonds_Å": {"C1–N4": 1.48, "N4–C5": 1.48, "N4–C9": 1.48}, "bader_charge_e": -0.06, "bader_charges_e": {"C1": 0.06, "N4": -0.91, "C5": 0.29, "C9": 0.28}, "work_function_eV": {"clean": 5.43, "with_it": 4.27}, "d_band_centre_of_the_bonded_atoms_when_clean_eV": -1.77, "largest_move_of_a_slab_atom_Å": 0.15, "wavenumbers_cm-1": "819i 104 132 174 229 248 270 288 386 470 481 572 591 799 908 932 983 1069 1115 1134 1188 1214 1367 1394 1405 1412 1425 1433 1907 2885 2888 2893 2952 2960 3026 3030", "structure_Å": "C1 0.00 0.00 1.68; H2 -0.32 -1.53 1.75; H3 0.72 -0.13 2.51; N4 -1.23 0.70 2.13; C5 -2.16 -0.13 2.93; H6 -1.67 -0.41 3.88; H7 -2.42 -1.04 2.37; H8 -3.07 0.45 3.13; C9 -0.90 1.92 2.90; H10 -0.46 1.63 3.88; H11 -1.82 2.50 3.06; H12 -0.17 2.53 2.34; Rh(s) -0.38 -1.36 0.14; Rh(s) 0.93 0.96 0.10; Rh(s) -1.80 1.02 0.08"}}, "run_times": ["a search for a fragment's poses with the learned potential PET-MAD (76 atoms): 596 s on 16 vCPUs (AMD EPYC).", "a search for a step's saddles with the learned potential PET-MAD (76 atoms): 1,076 s on 16 vCPUs (Intel Xeon).", "rev-vdW-DF2 search for a saddle and its ends in our DFT code, with the learned potential PET-MAD choosing the steps (76 atoms): 397 s on 16 vCPUs (AMD EPYC).", "rev-vdW-DF2 relaxation of a slab in our DFT code (64 atoms): 27 s on 16 vCPUs (AMD EPYC).", "rev-vdW-DF2 single point on a slab in our DFT code, with a search for lower electronic states, 3 runs (64 to 76 atoms): 18 to 253 s each on 16 vCPUs (AMD EPYC).", "r²SCAN+rVV10 single point on a slab in our DFT code, with a search for lower electronic states, 2 runs (64 to 76 atoms): 101 to 360 s each on 16 vCPUs (AMD EPYC, Intel Xeon).", "optB88-vdW single point on a slab in our DFT code, with a search for lower electronic states, 2 runs (64 to 76 atoms): 40 to 141 s each on 16 vCPUs (AMD EPYC, Intel Xeon).", "RPBE single point on a slab in our DFT code, with a search for lower electronic states, 2 runs (64 to 76 atoms): 29 to 70 s each on 16 vCPUs (AMD EPYC, Intel Xeon).", "searches for saddles and their ends with a learned potential, and not DFT (76 atoms): 7 s on one shared H100.", "rev-vdW-DF2 force constants of an adsorbate by finite differences in our DFT code, 2 runs (76 atoms): 847 to 1,048 s each on 16 vCPUs (AMD EPYC, Intel Xeon)."]}